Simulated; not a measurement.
{"material": "amorphous SiO₂/largely crystalline HfO₂ with an oxide layer of 75% Sm and 25% Ti", "family": "dipole layers between amorphous silica and largely crystalline hafnia", "design": {"dopant": "Ti", "codopant": "Sm", "share": 75}, "added_cations_1e14_per_cm2": {"Sm": 5.44, "Ti": 1.81}, "method": "Learned potentials made this structure. NEP89 quenched the two films, and PET-MAD relaxed them, and then, with every mass set to 25 u, melted the middle of the stack at 5000 K, held it at 3200 K for 4.5 ps, cooled it to 1400 K in 9 ps and then to 100 K, and relaxed it. r²SCAN in our DFT code at 500 eV (PAW, Γ point, dipole correction) then relaxed it for up to 12 steps, towards 0.12 eV/Å. Atoms tagged 0 stayed where the potentials put them, and those tagged 2 moved as one body. The undoped stacks' and crystalline oxides' values were calculated beforehand in our DFT code, with the same PAW files. A threshold shift is the vacuum step of a blank, which is the same stack with a layer of HfO₂, less this stack's. The learned potential is poor for open 4f shells, so it melted Y in place of Sm, and only the DFT relaxation tells the two apart. There Sm is trivalent, with its 4f electrons held in the core, so their levels are left out of the gap.", "check_against_measurements": "This method missed its check: for six elements, differences between mean shifts were 0.32 V off, where 0.25 was allowed and predicting no change gives 0.44. That supports a large change's direction, and not its size. The other quantities are unchecked. No measured shift was compared for Sm. Measured with Ti alone, in other stacks: about +0.25 V for 1 nm of its oxide (Maeng et al., Applied Physics Letters 96, 082905, 2010).", "limits": "There is no silicon channel, gate metal or fixed charge, and the layer was put at the interface by hand. The potentials have no explicit long-range electrostatics. PET-MAD's energies favour large dipoles more than r²SCAN's do, so it probably exaggerates differences between layers. The slab's free faces can set its gap. The melt's height is fixed by an assumed volume for each oxide, which the added thickness mostly repeats.", "note": "This is one small glass. Its step scatters from glass to glass by 0.6 to 1.2 V, depending on the layer, so only the mean of many is a prediction. A state's shares are as our DFT code divides it among the atoms, and another division would give other shares.", "caution": "Some of these results are doubtful; see the notes after them.", "zero_of_the_shifts": "The blank only adds HfO₂ to HfO₂, which should shift nothing, yet its vacuum step lies 0.26 ± 0.05 V from that of the stack with no layer, for an unknown cause. So the zero of these shifts is unsure by about that much, and those from the blank were mostly more negative than the measured ones.", "threshold_shift_of_all_cells_V": {"mean": -0.375, "standard_error": 0.073, "cells": 128, "mean_from_the_stack_with_no_layer": -0.11}, "r2SCAN": {"vacuum_step_hafnia_less_silica_eV": -1.225, "slab_gap_eV": 3.379, "highest_filled_state_shares": {"O": 0.94, "Si": 0.0, "Hf": 0.04, "Sm": 0.02, "Ti": 0.0}, "lowest_empty_state_shares": {"O": 0.25, "Si": 0.0, "Hf": 0.04, "Sm": 0.01, "Ti": 0.7}, "threshold_shift_V": -0.07, "largest_force_left_eV_per_angstrom": 0.074, "dopants": {"Sm": {"effective_coordination_number": 5.84, "oxygen_bond_angstrom": 2.342, "share_of_its_oxygens_on_Si": 0.39, "share_of_its_oxygens_on_Hf": 0.74}, "Ti": {"effective_coordination_number": 3.98, "oxygen_bond_angstrom": 1.832, "share_of_its_oxygens_on_Si": 0.38, "share_of_its_oxygens_on_Hf": 0.62}}, "Si_O_Si_bridges": 42, "oxygens_on_one_Si": 12, "O_O_bonds": 0}, "structure_from_the_learned_potentials": {"cell_angstrom": [10.5, 10.5, 29.0], "elements": "O O Si O O O O Si O O O Si O O O Si O Si Si O O O O O O O Si O Si Si O O O Si O O Si O Si O Si O O O O Si O O Si O Si O O O O Si O O Si O O Si Si O O Si Si O Si Si O O O O Hf O O O O O O O O O Hf Hf O Hf Hf O O Hf O Hf O O O Hf O Hf Hf O O O O O O Hf Hf O O O Hf Hf O O Hf O Hf O O Hf O O O Hf O O O O Hf Hf O Hf O O O Hf O O O O Hf Hf O Sm Sm O Sm O O O O O Sm O Ti O O O Ti Sm Sm O O", "tags": "100010011000011001001011001001101010111110011001111100111000010011110011221211122212221211122112112121212221221112121211222212211112221121112121111111111111111111111", "positions_angstrom": [[6.318, 9.044, 9.849], [10.329, 9.98, 5.397], [3.38, 1.358, 6.1], [6.757, 5.049, 8.294], [0.962, 9.222, 9.728], [6.169, 8.656, 5.597], [4.841, 9.188, 7.779], [2.252, 8.767, 10.65], [2.622, 4.441, 11.18], [3.032, 5.545, 5.172], [8.821, 7.913, 5.473], [7.364, 7.682, 6.14], [7.902, 3.769, 6.325], [8.098, 7.28, 10.328], [3.249, 2.021, 10.361], [0.332, 0.782, 6.215], [10.494, 8.426, 7.505], [4.227, 2.056, 9.09], [10.331, 9.633, 8.594], [9.469, 2.91, 8.321], [9.18, 4.099, 10.733], [4.723, 3.605, 8.921], [4.849, 5.772, 10.227], [5.318, 0.873, 9.356], [10.488, 4.592, 6.617], [1.016, 7.548, 5.206], [10.222, 3.588, 9.608], [3.54, 8.05, 5.834], [9.413, 3.357, 6.76], [3.47, 5.837, 11.122], [9.734, 0.995, 14.054], [0.295, 0.471, 7.819], [0.75, 2.596, 10.328], [10.304, 8.426, 5.875], [2.57, 7.122, 10.711], [1.853, 0.997, 5.78], [8.318, 7.004, 11.915], [4.043, 5.998, 12.694], [3.181, 2.52, 15.121], [7.358, 1.019, 14.81], [2.125, 2.849, 11.184], [9.912, 2.078, 5.893], [6.963, 6.157, 5.837], [8.083, 2.92, 12.884], [0.684, 4.793, 9.06], [3.625, 4.202, 5.938], [1.872, 6.428, 7.337], [7.591, 7.968, 12.991], [7.678, 8.421, 9.243], [3.64, 9.41, 10.064], [5.795, 4.61, 9.554], [7.643, 5.532, 12.331], [3.558, 1.579, 7.707], [3.666, 2.724, 5.248], [1.849, 2.198, 12.608], [4.992, 9.772, 9.274], [1.99, 9.325, 12.128], [4.324, 0.111, 5.633], [2.386, 6.914, 5.854], [5.187, 4.408, 6.305], [7.48, 7.823, 7.74], [8.497, 2.081, 14.254], [4.714, 9.126, 6.178], [2.556, 3.998, 7.161], [9.914, 6.9, 12.191], [7.892, 4.028, 11.707], [3.156, 5.554, 14.03], [3.334, 3.951, 14.302], [6.7, 4.818, 6.682], [1.29, 4.928, 7.573], [6.613, 3.815, 10.723], [8.83, 9.591, 9.194], [6.409, 5.879, 23.764], [1.158, 8.633, 22.003], [4.873, 1.571, 19.882], [1.15, 5.905, 21.812], [8.803, 8.124, 16.443], [6.563, 8.942, 15.296], [1.904, 5.284, 17.583], [4.662, 8.635, 21.992], [4.661, 0.66, 21.806], [6.409, 0.629, 23.759], [6.742, 6.403, 16.302], [2.906, 5.88, 23.758], [9.911, 9.753, 22.301], [8.157, 1.916, 23.396], [2.959, 4.732, 20.164], [8.157, 7.165, 23.394], [1.332, 0.774, 19.708], [2.936, 1.964, 20.005], [9.589, 4.579, 20.169], [4.658, 1.918, 23.39], [4.657, 3.383, 22.001], [4.495, 8.985, 19.217], [4.875, 3.394, 18.996], [9.908, 8.318, 23.828], [1.325, 7.87, 16.942], [7.978, 0.225, 19.401], [6.406, 8.32, 23.815], [4.786, 5.473, 19.559], [4.658, 7.17, 23.385], [8.238, 8.566, 18.898], [6.406, 3.07, 23.825], [3.928, 6.436, 15.171], [1.154, 3.381, 22.0], [9.906, 5.876, 23.764], [8.164, 8.63, 22.003], [10.299, 8.798, 17.828], [9.904, 4.5, 22.294], [9.905, 3.068, 23.821], [6.172, 7.194, 19.149], [6.692, 4.857, 20.16], [8.286, 6.631, 19.736], [2.905, 4.501, 22.294], [9.917, 10.223, 20.05], [2.912, 8.319, 23.815], [3.03, 6.891, 17.084], [9.912, 0.627, 23.772], [8.01, 3.508, 19.203], [4.515, 5.325, 17.494], [2.906, 3.069, 23.82], [2.911, 9.752, 22.29], [8.164, 0.654, 21.816], [4.66, 5.905, 21.808], [10.216, 7.296, 19.404], [1.157, 1.916, 23.392], [2.913, 0.628, 23.757], [8.58, 5.454, 18.071], [10.36, 8.845, 14.2], [6.135, 9.929, 20.173], [8.607, 9.661, 14.999], [6.408, 4.501, 22.295], [8.155, 3.376, 22.001], [1.155, 7.167, 23.392], [8.86, 1.856, 18.466], [6.972, 10.294, 17.594], [8.156, 5.904, 21.812], [8.279, 5.031, 16.078], [4.676, 8.549, 17.215], [4.482, 0.441, 18.284], [1.154, 0.658, 21.812], [1.088, 10.405, 17.957], [6.415, 9.752, 22.29], [6.914, 8.195, 17.307], [9.549, 10.385, 16.556], [6.116, 6.85, 14.24], [10.451, 1.79, 16.882], [3.452, 7.163, 19.103], [1.398, 0.307, 13.47], [0.871, 2.522, 18.717], [2.899, 9.78, 20.17], [1.879, 2.59, 16.075], [1.655, 6.1, 13.928], [7.038, 3.656, 17.325], [0.995, 5.592, 19.54], [6.47, 4.544, 14.895], [5.578, 4.201, 16.454], [3.359, 0.991, 14.61], [4.489, 2.655, 16.201], [6.888, 1.98, 19.945], [0.068, 7.041, 13.874], [2.824, 3.314, 18.129], [5.407, 0.302, 16.19], [9.425, 6.027, 14.821], [8.999, 3.135, 15.437]]}, "structure_after_r2SCAN": {"cell_angstrom": [10.5, 10.5, 29.0], "elements": "O O Si O O O O Si O O O Si O O O Si O Si Si O O O O O O O Si O Si Si O O O Si O O Si O Si O Si O O O O Si O O Si O Si O O O O Si O O Si O O Si Si O O Si Si O Si Si O O O O Hf O O O O O O O O O Hf Hf O Hf Hf O O Hf O Hf O O O Hf O Hf Hf O O O O O O Hf Hf O O O Hf Hf O O Hf O Hf O O Hf O O O Hf O O O O Hf Hf O Hf O O O Hf O O O O Hf Hf O Sm Sm O Sm O O O O O Sm O Ti O O O Ti Sm Sm O O", "tags": "100010011000011001001011001001101010111110011001111100111000010011110011221211122212221211122112112121212221221112121211222212211112221121112121111111111111111111111", "positions_angstrom": [[6.319, 9.072, 9.843], [10.329, 9.98, 5.397], [3.38, 1.358, 6.1], [6.757, 5.049, 8.294], [0.929, 9.281, 9.75], [6.169, 8.656, 5.597], [4.841, 9.188, 7.779], [2.241, 8.82, 10.619], [2.648, 4.548, 11.074], [3.032, 5.545, 5.172], [8.821, 7.913, 5.473], [7.364, 7.682, 6.14], [7.902, 3.769, 6.325], [8.186, 7.346, 10.225], [3.16, 2.077, 10.313], [0.332, 0.782, 6.215], [10.494, 8.426, 7.505], [4.199, 2.075, 9.093], [10.331, 9.633, 8.594], [9.469, 2.91, 8.321], [9.096, 4.295, 10.585], [4.723, 3.605, 8.921], [4.767, 5.908, 9.992], [5.293, 0.9, 9.379], [10.488, 4.592, 6.617], [1.016, 7.548, 5.206], [10.187, 3.648, 9.598], [3.54, 8.05, 5.834], [9.413, 3.357, 6.76], [3.451, 5.958, 10.963], [9.808, 1.232, 13.922], [0.295, 0.471, 7.819], [0.669, 2.706, 10.444], [10.304, 8.426, 5.875], [2.487, 7.188, 10.576], [1.853, 0.997, 5.78], [8.519, 7.19, 11.796], [4.105, 6.222, 12.476], [3.353, 2.764, 14.813], [7.442, 1.242, 14.64], [2.118, 2.984, 11.165], [9.912, 2.078, 5.893], [6.963, 6.157, 5.837], [8.109, 3.104, 12.736], [0.695, 4.808, 9.052], [3.625, 4.202, 5.938], [1.872, 6.428, 7.337], [7.894, 8.263, 12.826], [7.68, 8.485, 9.201], [3.627, 9.457, 10.035], [5.738, 4.688, 9.51], [7.75, 5.777, 12.273], [3.558, 1.579, 7.707], [3.666, 2.724, 5.248], [1.953, 2.424, 12.64], [4.989, 9.797, 9.265], [2.056, 9.35, 12.116], [4.324, 0.111, 5.633], [2.386, 6.914, 5.854], [5.187, 4.408, 6.305], [7.48, 7.823, 7.74], [8.561, 2.307, 14.092], [4.714, 9.126, 6.178], [2.556, 3.998, 7.161], [10.116, 7.049, 11.984], [7.878, 4.258, 11.634], [3.269, 5.807, 13.844], [3.5, 4.217, 14.053], [6.7, 4.818, 6.682], [1.29, 4.928, 7.573], [6.512, 4.052, 10.787], [8.809, 9.667, 9.133], [6.5, 6.21, 23.545], [1.25, 8.964, 21.784], [4.96, 1.884, 19.672], [1.242, 6.236, 21.593], [8.909, 8.341, 16.28], [6.703, 9.149, 15.08], [2.03, 5.589, 17.212], [4.754, 8.966, 21.773], [4.753, 0.991, 21.588], [6.501, 0.96, 23.54], [6.824, 6.623, 16.13], [2.998, 6.211, 23.539], [10.003, 10.084, 22.082], [8.249, 2.247, 23.177], [3.079, 5.047, 19.937], [8.249, 7.496, 23.175], [1.413, 1.146, 19.493], [3.029, 2.299, 19.791], [9.624, 4.862, 19.977], [4.75, 2.249, 23.171], [4.749, 3.714, 21.782], [4.571, 9.324, 18.985], [5.027, 3.704, 18.786], [10.0, 8.649, 23.609], [1.445, 8.206, 16.808], [8.057, 0.51, 19.178], [6.498, 8.651, 23.596], [4.884, 5.782, 19.341], [4.75, 7.501, 23.166], [8.336, 8.856, 18.708], [6.498, 3.401, 23.606], [4.041, 6.726, 14.949], [1.246, 3.712, 21.782], [9.997, 6.207, 23.545], [8.256, 8.961, 21.784], [10.4, 9.117, 17.698], [9.996, 4.831, 22.075], [9.997, 3.399, 23.602], [6.283, 7.482, 18.922], [6.791, 5.173, 19.953], [8.379, 6.917, 19.541], [2.997, 4.832, 22.075], [10.021, 10.516, 19.808], [3.004, 8.65, 23.596], [3.153, 7.215, 16.856], [10.004, 0.958, 23.554], [8.072, 3.784, 19.014], [4.606, 5.627, 17.286], [2.998, 3.4, 23.602], [3.003, 10.083, 22.071], [8.256, 0.985, 21.597], [4.751, 6.236, 21.589], [10.294, 7.603, 19.252], [1.248, 2.247, 23.174], [3.005, 0.959, 23.538], [8.746, 5.742, 17.865], [10.476, 9.058, 14.059], [6.204, 10.235, 19.959], [8.709, 9.851, 14.805], [6.5, 4.832, 22.076], [8.247, 3.707, 21.782], [1.247, 7.498, 23.173], [8.942, 2.142, 18.294], [7.07, 10.543, 17.406], [8.248, 6.235, 21.593], [8.404, 5.329, 15.902], [4.773, 8.852, 16.973], [4.556, 0.773, 18.062], [1.246, 0.989, 21.593], [1.201, 10.753, 17.758], [6.507, 10.084, 22.071], [7.019, 8.459, 17.12], [9.631, 10.601, 16.385], [6.248, 7.087, 13.967], [10.508, 2.087, 16.614], [3.567, 7.481, 18.864], [1.536, 0.438, 13.489], [0.944, 2.905, 18.498], [2.996, 10.116, 19.95], [2.012, 2.731, 15.708], [1.755, 6.296, 13.788], [7.157, 3.964, 17.126], [1.058, 5.811, 19.227], [6.603, 4.799, 14.68], [5.71, 4.532, 16.243], [3.665, 1.231, 14.362], [4.597, 2.988, 15.96], [6.973, 2.261, 19.761], [0.204, 7.27, 13.687], [2.982, 3.589, 17.795], [5.469, 0.561, 15.904], [9.508, 6.29, 14.582], [9.048, 3.419, 15.216]]}, "notes_on_the_results": {"known_limit": "Where our DFT code holds a lanthanide's 4f shell in the core, it uses pslibrary's PAW files with an added f projector. That projector was set by agreement with VASP, so a repeat in VASP isn't wholly independent. "}, "run_times": ["melt and quench of 2 cells with the learned potential PET-MAD, 64 runs (165 atoms): 2,816 to 5,030 s each on 4 vCPUs (AMD EPYC, Intel Xeon).", "r²SCAN relaxation in our DFT code, 128 runs (165 atoms): 167 to 1,316 s each on 16 vCPUs (AMD EPYC, Intel Xeon).", "HSE06 single point in our DFT code, 4 runs (165 atoms): 504 to 948 s each on 16 vCPUs (AMD EPYC, Intel Xeon)."]}